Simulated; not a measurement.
{"formula": "CsLiSnSe2", "space_group": "C2/m", "property": "relaxed structure and formation energy", "method": {"name": "r²SCAN+rVV10", "program": "dft"}, "notes": ["A learned potential took the relaxation's first steps, and DFT finished it. No distortion of lower symmetry was looked for, except any that an order of spins or orbitals brings, so the crystal may be unstable against one.", "The values with spin–orbit coupling rest on a further run, with no atom moved. All the others leave it out.", "The hull is built from a list of measured and predicted phases of these elements, in the same method. Most of those were relaxed by a learned potential and then loosely by DFT, which in a few left the potential's cell as it was.", "A label such as Se1 counts that element's sites, in the structure's order.", "The formation energy is relative to bcc Cs, bcc Li, grey Sn and trigonal Se.", "Our list of phases has no other structure of this formula, so none was compared.", "The gap in r²SCAN+rVV10 is typically 20 to 30% too narrow, by our tests."], "values": {"formation_energy_eV_per_atom": -1.052, "energy_above_hull_meV_per_atom": 73, "cohesive_energy_eV_per_atom": 3.31, "band_gap_eV": 1.54, "gap_is_direct": true, "least_direct_gap_eV": 1.54, "density_g_per_cm3": 4.18, "volume_Å3_per_atom": 33.07, "magnetic_order": "none", "formation_energy_with_spin_orbit_eV_per_atom": -1.049, "band_gap_with_spin_orbit_eV": 1.5, "least_direct_gap_with_spin_orbit_eV": 1.5, "dimensions_of_bonding": 3, "is_polar": false, "nearest_neighbours_Å": {"Li–Se": 2.52, "Sn–Se": 2.61, "Cs–Se": 3.57}, "neighbours": {"Cs": "5 Se (2 at 3.57, 1 at 3.60 and 2 at 3.69 Å)", "Li": "4 Se (2 at 2.52, 1 at 2.57 and 1 at 2.59 Å) [LiSe₄ tetrahedron, angles 104 to 115°]", "Sn": "3 Se (1 at 2.61 and 2 at 2.78 Å) [SnSe₃ trigonal pyramid]", "Se1": "1 Li at 2.57 Å, 2 Sn at 2.78 Å and 3 Cs (1 at 3.60 and 2 at 3.69 Å)", "Se2": "3 Li (2 at 2.52 and 1 at 2.59 Å), 1 Sn at 2.61 Å and 2 Cs at 3.57 Å"}, "shortest_distances_of_other_pairs_Å": {"Li–Li": 2.92, "Li–Sn": 3.33, "Cs–Li": 3.86}, "lowest_mixture_of_other_formulas": [{"formula": "Cs2Li2SnSe4", "space_group": "Ibam", "share_of_atoms": 0.9, "formation_energy_eV_per_atom": -1.25, "structure_is_from": "our own calculations"}, {"formula": "Sn", "share_of_atoms": 0.1}], "energy_above_that_mixture_meV_per_atom": 73}, "structure": {"cell": {"a": 15.865, "b": 4.239, "c": 9.85, "beta": 93.32}, "sites": [["Cs", "4i", 0.1465, 0, 0.3062], ["Li", "4i", 0.2015, 0, 0.9297], ["Sn", "4i", 0.4307, 0, 0.234], ["Se", "4i", 0.163, 0, 0.6727], ["Se", "4i", 0.3629, 0, 0.9858]], "relaxed_in": "r²SCAN+rVV10", "before_relaxation": {"source": "a calculated one from the Alexandria database", "space_group": "C2/m", "cell": {"a": 16.209, "b": 4.359, "c": 10.007, "beta": 92.15}, "sites": [["Cs", "4i", 0.1508, 0, 0.3103], ["Li", "4i", 0.2001, 0, 0.9331], ["Sn", "4i", 0.43, 0, 0.2223], ["Se", "4i", 0.1603, 0, 0.6786], ["Se", "4i", 0.3601, 0, 0.9787]]}}, "notes_on_the_results": {"notes": ["Through its 4 Se, Li shares edges with 2 Li and 2 Sn, and corners with 2 Li (Li–Se–Li 115°) and 1 Sn. Through its 3 Se, Sn shares edges with 2 Li, and corners with 1 Li and 2 Sn (Sn–Se–Sn 100°). That count leaves out Cs.", "The strongest bonds, judged by their lengths, form a three-dimensional network only if contacts that aren't among the listed neighbours are counted too, of which the shortest is Cs–Sn at 4.05 Å.", "No moments survive from a start with parallel spins.", "The band gap is direct, at the zone-boundary point k = (1, 0, 0). Here k is in the reciprocal axes of the conventional cell."], "on_the_method": {"known_error": "On compounds with a large volume per atom in our tests, it missed measured formation enthalpies by 0.06 eV per atom and volumes by 1.7% on average. Its competing phases and elements may have used any of our builds. Put on one zero, their energies agreed within 0.13 meV per atom in nine of ten, but about one magnetic run in fifty ended in another state."}}, "run_times": {"relaxation_and_ground_state": ["The learned potential PET-MAD, first guess at the structure, which DFT may not use (10 atoms): 10 s on 4 vCPUs (Intel Xeon).", "r²SCAN+rVV10 single point, 2 runs (10 atoms): 9 s (25 k-points) and 20 s (36 k-points, spin-polarised) on 4 vCPUs (Intel Xeon).", "r²SCAN+rVV10 single point (10 atoms, 120 k-points): 8 s on 16 vCPUs (Intel Xeon).", "r²SCAN+rVV10 relaxation (10 atoms, 36 k-points, 6 steps): 16 s on 16 vCPUs (Intel Xeon).", "r²SCAN+rVV10 single point with band energies (10 atoms, 36 k-points, bands at 85 k-points): 8 s on 16 vCPUs (Intel Xeon).", "r²SCAN+rVV10 single point with band energies (10 atoms, 36 k-points, bands at 5 k-points): 10 s on 4 vCPUs (Intel Xeon).", "r²SCAN+rVV10+SOC single point with band energies (10 atoms, 25 k-points, bands at 11 k-points): 16 s on 16 vCPUs (AMD EPYC).", "Together these used 16 vCPU-minutes."]}}